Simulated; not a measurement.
{"formula": "TiVZn", "space_group": "P2_1/m", "property": "magnetocrystalline anisotropy and orbital moments", "method": {"name": "r²SCAN with spin–orbit coupling, in the projected form, by second variation, summed by tetrahedra, without the spins' canting", "program": "dft", "known_error": "On 20 ferromagnetic metals in our tests, given their measured structures and orders, it had the measured easy direction for 16 and the anisotropy constant within a factor of two for 10, but another order can reverse its sign. r²SCAN has no unique form for spins that can tilt. On 60 random magnets with small cells, in the DFT code but with smearing, older PAW data and coarser k-meshes, the spin–orbit part in its multicollinear form, which we trust less, differed from the projected form's by a median of 21%, and had the other sign for 6."}, "notes": ["The anisotropy is for 0 K, and includes the dipolar energy. We haven't tested the orbital moments against measurements.", "The remaining notes are on the crystal's structure and ground state.", "r²SCAN can give a metal moments that are too large, or that the real one lacks, and can choose the wrong order."], "structure": {"cell": {"a": 2.81, "b": 4.318, "c": 7.423, "beta": 94.25}, "sites": [["Ti", "2e", 0.0059, 0.25, 0.2462], ["V", "2e", 0.664, 0.25, 0.5688], ["Zn", "2e", 0.462, 0.25, 0.9084]], "relaxed_in": "r²SCAN", "starting_structure": "a calculated one from the Alexandria database"}, "values": {"anisotropy_constant_MJ_per_m3": 0.012, "anisotropy_energy_meV_per_magnetic_atom": 0.0034, "easy_axis": "b", "hard_axis": "[1 0 0.07]", "direction_is_clear_of_the_k_point_error": true, "orbital_moments_μB": {"spins along b": {"Ti": -0.008, "V": -0.017}, "spins along [1 0 −3]": {"Ti": -0.008, "V": -0.015}}}, "ground_state": {"method": "r²SCAN", "program": "dft", "energy_above_hull_meV_per_atom": null, "magnetic_order": "antiferromagnetic"}, "notes_on_the_results": {"notes": ["In the calculated order, spins are opposed in all of the V–V pairs at 2.53 Å and in all at 2.81 Å. The real crystal's pattern can be another.", "Spin–orbit coupling is added to the collinear state by second variation. In r²SCAN the spin moments within atomic spheres are Ti ±0.41, V ±1.32 μB. The magnetic atoms are taken to be those of V.", "The easiest direction is b. Spins along [1 0 −3] cost 0.0034 meV per magnetic atom more, and along [1 0 0.07], the hardest, 0.0223. The barrier between the first two is K = 0.0120 MJ/m³, to within about 0.0014 from the k-points and how they are summed.", "In meV per magnetic atom, the energy along [1 0 −3] less that along b is made of +0.0106 from spin–orbit coupling in second variation with smearing, −0.0006 from removing the smearing and −0.0067 from the dipolar fields between the atoms (without a sample's shape). Half the change in each element's spin–orbit energy is Ti −0.0011, V +0.0093, Zn +0.0024. That splits what two elements cause together equally between them, and would add up to the first part if second order were exact.", "Orbital moments are means over a site's atoms, projected on orthogonalised (Löwdin) atomic orbitals, in second variation, and positive where parallel to the atom's spin.", "The dipolar part is summed over the spin density of the run without spin–orbit coupling. It leaves out each atom's field on itself, taking an atom to be all the points that lie nearest to it. With touching spheres as the atoms, it would be −0.0071 meV per magnetic atom, in place of −0.0067.", "In its projected form, r²SCAN sees the spin density only along the direction that is being tested, so a tilt of the spins away from that direction has no exchange field. Symmetry lets the spins cant when they lie along some of these directions. The projected form leaves out the energy of that canting, which can exceed the whole anisotropy, and reverse its sign.", "The finest k-mesh has 2,016 points. The directions' energies are summed on it by tetrahedra, which have no smearing but converge more slowly with the k-mesh. The density, the spin and orbital moments and the elements' shares have a Gaussian smearing of 0.1 eV. The PAW data and the cutoff, of 429 eV, are the defaults of the DFT code.", "The remaining notes are on the crystal's structure and ground state.", "The energy above the hull isn't given."]}, "run_times": {"this_property": ["r²SCAN single point (12 atoms, 252 k-points, spin-polarised): 14 s on 8 vCPUs (Intel Xeon).", "NumPy and SciPy, dipolar sum over the spin density: 3 s on 8 vCPUs (Intel Xeon).", "r²SCAN single point with force-theorem magnetic anisotropy, continued from the converged state (12 atoms, 252 k-points, 2,016-point k-mesh for the non-self-consistent bands, spin-polarised): 3.7 min on 8 vCPUs (Intel Xeon).", "Together these used 32 vCPU-minutes."]}}